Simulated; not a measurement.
{"formula": "Ag2GeTeS2", "space_group": "Imm2", "property": "point defect", "of": {"defect": "N on S's site"}, "method": {"name": "r²SCAN+rVV10 supercell at one k-point, searched from several starting structures in PBEsol, corrected for its size, and set against HSE06's band edges", "program": "VASP 6.6.1, with our DFT code for the band edges and the permittivity, and pydefect 0.10.1 for the correction", "known_error": "Twenty-four acceptors' levels were 0.26 eV from measured ones on average, and mostly too deep; formation energies were 0.5 eV off for Schottky and Frenkel pairs, nearly all in halides, and a like calculation of neutral oxygen vacancies was 0.8 eV off."}, "notes": ["Charges from +1 to −1 were calculated, in a supercell of 48 atoms whose images lie 10.2 Å apart. There, at one mean-value k-point, away from Γ, VASP relaxed nine defect structures with PBEsol, and then, with r²SCAN+rVV10, the best at each charge that the defect held. A relaxation stops, often at its first step in the second functional, once it is predicted to gain under 4 meV more in the first or 8 meV in the second, and that gain is counted. One that runs out of steps may have up to 50 meV left. The size correction (after Kumagai and Oba) uses a static permittivity of 9.9 to 12.3 by axis, from our DFT code's perturbation theory with r²SCAN. That functional gives this crystal a direct gap of only 0.42 eV, so the permittivity is a rough one, from a coarse k-mesh that avoids the points of high symmetry.", "N₂ is taken as no richer than at 1000 K and 1 bar, and all else is at 0 K.", "The remaining notes are on the crystal's structure and ground state.", "r²SCAN+rVV10 puts Cu's and Ag's filled d levels too high, so such a compound's gap is typically 0.6 to 1.1 eV too narrow, and can close."], "caution": "Some of these results are doubtful; see the notes after them.", "structure": {"cell": {"a": 4.113, "b": 11.938, "c": 6.065}, "sites": [["Ag", "4d", 0, 0.3204, 0], ["Ge", "2a", 0, 0, 0.0779], ["Te", "2b", 0, 0.5, 0.3006], ["S", "4d", 0, 0.1577, 0.2643]], "relaxed_in": "r²SCAN+rVV10", "starting_structure": "a calculated one, made by putting other elements into a structure from the Materials Project or the Crystallography Open Database and relaxing it with the learned potential PET-OMat"}, "values": {"host_band_gap_eV": 0.98, "stable_charges": [0, -1], "transition_levels": [{"charges": "0/-1", "above_valence_band_eV": 0.41, "below_conduction_band_eV": 0.57}], "formation_energy_with_fermi_level_at_valence_band_top_eV": {"+1": 3.86, "0": 3.03, "-1": 3.44}, "formation_energy_with_fermi_level_in_mid_gap_eV": 2.95, "growth_for_these_energies": {"favours_the_defect": "most", "chemical_potentials_from_elements_at_0_K_eV": {"N": -1.03, "S": -0.6}, "in_equilibrium_with": ["the phases into which the crystal would decompose, in its place", "elemental Ge", "N₂ gas at 1000 K and 1 bar", "solid GeS₂ from the Materials Project"]}, "unpaired_electrons": {"0": 1, "-1": 0}}, "ground_state": {"method": "r²SCAN+rVV10", "program": "our DFT code", "energy_above_hull_meV_per_atom": 37, "magnetic_order": "none"}, "notes_on_the_results": {"notes": ["Aligned by the mean electrostatic potential, HSE06's valence-band top lies 0.39 eV below r²SCAN+rVV10's, and its conduction-band bottom 0.20 eV above r²SCAN+rVV10's, whose gap is 0.40 eV with the supercell's settings. These values leave out spin–orbit coupling, which hardly changes the ground state's gap. Unless it is said below, a deep level stays put while those edges move, so its depth changes by that edge's shift.", "At a charge of −1, it has 1 Ge at 1.77 Å and 3 Ag at 2.19 Å, where S had 1 Ge at 2.20 Å and 3 Ag at 2.52 Å. At a charge of 0, with one unpaired electron and 51% of the atoms' spin on one N and two Ag, it has 1 Ge at 1.81 Å and 3 Ag at 2.17 Å, where S had 1 Ge at 2.20 Å and 3 Ag at 2.52 Å, and lies 0.3 Å off the site.", "These energies put the crystal 37 meV per atom above its competing phases of other formulas, so it is taken as level with them, which narrows the chemical potentials' range or fixes them.", "The following capture's numbers are only for information, and aren't settled, since its level may in truth be shallow. At a charge of 0 the defect can capture an electron from the conduction-band bottom, which frees 0.57 eV. The atoms then move, by 4.6 amu^½ Å in mass-weighted distance, and give 0.11 eV to phonons, so the emission peaks at 0.46 eV. Of that relaxation, 0.04 eV is the correction for the cell's size, mostly for the ions' polarisation beyond it. The motion and its forces are only those within the cell. They relax too little within the cell for the phonons' energy to be told from noise, but by a classical estimate the band is 0.18 eV wide at half its height at 300 K. As it came, that energy is 44 meV, for a Huang–Rhys factor of 2.5, which is only for information. The two states' parabolas cross 0.50 eV up, which is the classical barrier to capture without light. Any error in HSE06's gap passes into these energies.", "These further numbers aren't settled. At a charge of 0 the search for a trapped hole found one that is bound by 0.29 eV, but only 20% of it lies on its leading atom. The distortion that traps the hole costs 0.13 eV, so that its light would peak at 0.56 eV.", "At a charge of +1, where it isn't stable, the last carriers may be the band's own, which only so small a cell holds near the defect. The depth of the level (0/−1) is nearly all the valence-band top's move to HSE06's and the size correction, so it may in truth be shallow. Only the nearest neighbours are listed, so longer bonds may be left out."]}, "run_times": {"this_property": ["Our DFT code, r²SCAN single point, 2 runs (6 atoms): 9 s (64 k-points) and 15 s (240 k-points) on 4 vCPUs (AMD EPYC).", "Our DFT code, r²SCAN single point with band energies, 2 runs (6 atoms, 144 k-points): 9 s (bands at 4 k-points) and 29 s (bands at 162 k-points) on 4 vCPUs (AMD EPYC).", "Our DFT code, HSE06 single point with band energies (6 atoms, 135 k-points, bands at 1 k-point): 70 s on 16 vCPUs (AMD EPYC).", "Our DFT code, HSE06 single point (6 atoms, 135 k-points): 60 s on 16 vCPUs (AMD EPYC).", "Our DFT code, r²SCAN single point with band energies (6 atoms, 135 k-points, bands at 4 k-points): 11 s on 4 vCPUs (Intel Xeon 6975P-C).", "Our DFT code, r²SCAN DFPT permittivity and Born charges with their ground state (6 atoms, 48 k-points): 1.7 min on 4 vCPUs (AMD EPYC).", "Our DFT code, r²SCAN DFPT Γ-point phonons with their ground state (6 atoms, 48 k-points): 5.9 min on 4 vCPUs (AMD EPYC 9R45).", "pydefect, finite-size charge corrections, 14 runs: 2 to 4 s each on 4 vCPUs, summing to 35 s.", "Its runs, timed or not, include those on the perfect crystal, and any on an element, but not those behind its hull of competing phases."]}}